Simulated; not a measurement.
{"formula": "CsInCl3", "space_group": "I4/m", "property": "relaxed structure and ground state", "method": {"name": "PBE0", "program": "dft", "in_general": "The crystal is relaxed with density functional theory in a plane-wave PAW code, using PBE0, a hybrid functional with a quarter of exact exchange, with spin. DFT starts from a learned potential's guess (PET-MAD or PET-OMat) where that lies near the starting structure, and from the starting structure too where the guess goes far. A few collinear magnetic orders are tried wherever a moment survives, and the relaxation keeps the starting symmetry unless such an order lowers it. All this is at 0 K, for perfectly ordered crystals, without zero-point energy, spin–orbit coupling, a Hubbard U or long-range dispersion forces. Here r²SCAN relaxes each crystal first and searches its magnetic orders. PBE0 then relaxes it again on a coarser k-mesh, and its energy is corrected to the usual mesh by the change that r²SCAN shows between the two. In HSE06, where we tested it, that leaves an error of about 2 meV per atom in an insulator, and up to 20 in a metal. Where both functionals give a crystal no moments and a gap of over 0.15 eV, and r²SCAN shows that the coarser mesh displaces its structure, that is corrected in the same way.", "caveats": ["Here k is in the reciprocal axes of the conventional cell. PBE0 is meant for wide gaps. In our tests, those that it put under 5 eV were 0.5 eV too wide on average, though ZnO's and AgCl's were a little too narrow."]}, "structure": {"cell": {"a": 17.276, "c": 11.169}, "sites": [["Cs", "4d", 0, 0.5, 0.25], ["Cs", "16i", 0.1082, 0.2124, 0.22], ["In", "2a", 0, 0, 0], ["In", "2b", 0, 0, 0.5], ["In", "8h", 0.0945, 0.6949, 0], ["In", "8h", 0.2438, 0.4185, 0], ["Cl", "4e", 0, 0, 0.2749], ["Cl", "8h", 0.051, 0.8347, 0], ["Cl", "8h", 0.0445, 0.3487, 0], ["Cl", "8h", 0.1375, 0.5563, 0], ["Cl", "8h", 0.2341, 0.7409, 0], ["Cl", "8h", 0.3652, 0.5594, 0], ["Cl", "16i", 0.0954, 0.699, 0.2291]], "relaxed_in": "PBE0", "starting_structure": "a calculated one from the Open Quantum Materials Database", "before_relaxation": {"space_group": "I4/m", "cell": {"a": 17.144, "c": 11.125}, "sites": [["Cs", "4d", 0, 0.5, 0.25], ["Cs", "16i", 0.1081, 0.2121, 0.2206], ["In", "2a", 0, 0, 0], ["In", "2b", 0, 0, 0.5], ["In", "8h", 0.0928, 0.6943, 0], ["In", "8h", 0.244, 0.4163, 0], ["Cl", "4e", 0, 0, 0.2711], ["Cl", "8h", 0.0482, 0.8363, 0], ["Cl", "8h", 0.0486, 0.351, 0], ["Cl", "8h", 0.1374, 0.5544, 0], ["Cl", "8h", 0.2351, 0.7421, 0], ["Cl", "8h", 0.3642, 0.5626, 0], ["Cl", "16i", 0.0942, 0.6995, 0.2325]]}}, "values": {"volume_Å3_per_atom": 33.34, "density_g_per_cm3": 3.53, "formation_energy_eV_per_atom": -1.598, "band_gap_eV": 3.68, "least_direct_gap_eV": 3.81, "magnetic_order": "none"}, "notes_on_the_results": {"notes": ["Relaxed CsInCl₃: space group I4/m, 50 atoms in the primitive cell, 33.34 Å³ per atom, 3.53 g/cm³", "Neighbours: Cs1 has 12 Cl (4 at 3.79, 4 at 3.82 and 4 at 3.90 Å) [CsCl₁₂ cuboctahedron]. Cs2 has 11 Cl at 3.51 to 4.16 Å. In1 has 6 Cl (4 at 2.99 and 2 at 3.07 Å) [InCl₆ octahedron]. In2 and In3 have 6 Cl at 2.51 to 2.56 Å [InCl₆ octahedron]. In4 has 6 Cl at 3.01 to 3.52 Å [1 more Cl at 3.65 Å]. Cl1, Cl2 and Cl4 have 2 In (1 at 2.51 to 2.53 and 1 at 2.99 to 3.07 Å) (160 to 180° apart) and 4 Cs at 3.78 to 4.16 Å. Cl3 has 1 In at 2.52 Å and 4 Cs (2 at 3.58 and 2 at 3.90 Å). Cl5 and Cl7 have 2 In (1 at 2.54 to 2.56 and 1 at 3.13 to 3.20 Å) (166 to 167° apart) and 4 Cs at 3.60 to 3.99 Å. Cl6 has 3 In (1 at 2.55, 1 at 3.21 and 1 at 3.52 Å) and 2 Cs at 3.51 Å.", "Formation energy: −1.598 eV per atom, from bcc Cs (space group Im-3m), tetragonal In (space group I4/mmm) and Cl₂ molecules.", "Magnetism: no moments.", "r²SCAN had relaxed the crystal to 32.38 Å³ per atom.", "Band gap (PBE0): 3.68 eV, indirect, from the zone-boundary point k = (0.5, 0.5, 0) to the zone-boundary point k = (0.5, 0, 0.5). The least direct gap is 3.81 eV, at the zone-boundary point k = (0.5, 0, 0.5). On this structure r²SCAN's gap is 2.52 eV, and its least direct gap is 2.63 eV. Here k is in the reciprocal axes of the conventional cell. PBE0 is meant for wide gaps. In our tests, those that it put under 5 eV were 0.5 eV too wide on average, though ZnO's and AgCl's were a little too narrow."]}, "run_times": {"this_calculation": ["The learned potential PET-MAD, first guess at the structure, which DFT may not use (50 atoms): 18 s on 4 vCPUs (AMD EPYC).", "r²SCAN single point, 3 runs (50 atoms): from 21 s (2×2×2 k-mesh) to 31 s (45 k-points) on 16 vCPUs, summing to 74 s.", "r²SCAN relaxation, 2 runs (50 atoms): 29 s (45 k-points, 2 steps) and 47 s (2×2×2 k-mesh, 7 steps) on 16 vCPUs (AMD EPYC).", "PBE0 relaxation (50 atoms, 2×2×2 k-mesh, 7 steps): 3.2 min on 32 vCPUs (AMD EPYC).", "r²SCAN single point with band energies, 2 runs (50 atoms, 2×2×2 k-mesh): 54 s (bands at 38 k-points) and 71 s (bands at 34 k-points) on 16 vCPUs (Intel Xeon).", "PBE0 single point with band energies (50 atoms, 3 k-points, bands at 2 k-points): 42 s on 32 vCPUs (AMD EPYC).", "Together these used 3.3 vCPU-hours."]}}